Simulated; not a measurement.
{"formula": "C14H15N5S", "space_group": "P-1", "property": "electric field gradients and quadrupole couplings", "method": {"name": "r²SCAN+rVV10", "program": "dft", "known_error": "In our tests on 74 crystals, 83 quadrupole couplings of various elements lay typically 10% from the measured ones, and within 25% four times in five, though small ones can be far off."}, "notes": ["The gradients are for atoms at rest. Vzz is the tensor's principal value of largest size. A coupling is the size of eQVzz/h, for the isotope's tabulated quadrupole moment Q (Stone, IAEA, INDC(NDS)-0833, 2021). A site's number counts its element's sites in the structure's order.", "Our tests had no ²H, and no ¹⁴N in a molecule. Where water or a CH₃, NH₃ or NH₄ group turns, a measured coupling is an average, and can be far smaller."], "caution": "Some of these results are doubtful; see the notes after them.", "values": {"sites": {"C1": {"Vzz_1e21_V_per_m2": -0.86, "asymmetry": 0.23}, "C2": {"Vzz_1e21_V_per_m2": 2.15, "asymmetry": 0.3}, "C3": {"Vzz_1e21_V_per_m2": -2.76, "asymmetry": 0.17}, "C4": {"Vzz_1e21_V_per_m2": 1.89, "asymmetry": 0.5}, "C5": {"Vzz_1e21_V_per_m2": 2.61, "asymmetry": 0.2}, "C6": {"Vzz_1e21_V_per_m2": -2.96, "asymmetry": 0.83}, "C7": {"Vzz_1e21_V_per_m2": 3.03, "asymmetry": 0.22}, "C8": {"Vzz_1e21_V_per_m2": 2.93, "asymmetry": 0.13}, "C9": {"Vzz_1e21_V_per_m2": -2.24, "asymmetry": 0.29}, "C10": {"Vzz_1e21_V_per_m2": 1.11, "asymmetry": 0.58}, "C11": {"Vzz_1e21_V_per_m2": 1.17, "asymmetry": 0.4}, "C12": {"Vzz_1e21_V_per_m2": -2.64, "asymmetry": 0.28}, "C13": {"Vzz_1e21_V_per_m2": 3.51, "asymmetry": 0.01}, "C14": {"Vzz_1e21_V_per_m2": 0.86, "asymmetry": 0.4}, "H1": {"Vzz_1e21_V_per_m2": 2.92, "asymmetry": 0.08, "isotope": "2H", "quadrupole_coupling_size_MHz": 0.202, "highest_NQR_line_MHz": 0.155}, "H2": {"Vzz_1e21_V_per_m2": 2.95, "asymmetry": 0.07, "isotope": "2H", "quadrupole_coupling_size_MHz": 0.204, "highest_NQR_line_MHz": 0.156}, "H3": {"Vzz_1e21_V_per_m2": 2.71, "asymmetry": 0.04, "isotope": "2H", "quadrupole_coupling_size_MHz": 0.187, "highest_NQR_line_MHz": 0.142}, "H4": {"Vzz_1e21_V_per_m2": 2.82, "asymmetry": 0.03, "isotope": "2H", "quadrupole_coupling_size_MHz": 0.195, "highest_NQR_line_MHz": 0.148}, "H5": {"Vzz_1e21_V_per_m2": 2.84, "asymmetry": 0.03, "isotope": "2H", "quadrupole_coupling_size_MHz": 0.196, "highest_NQR_line_MHz": 0.149}, "H6": {"Vzz_1e21_V_per_m2": 2.76, "asymmetry": 0.04, "isotope": "2H", "quadrupole_coupling_size_MHz": 0.191, "highest_NQR_line_MHz": 0.145}, "H7": {"Vzz_1e21_V_per_m2": 2.67, "asymmetry": 0.04, "isotope": "2H", "quadrupole_coupling_size_MHz": 0.185, "highest_NQR_line_MHz": 0.14}, "H8": {"Vzz_1e21_V_per_m2": 2.74, "asymmetry": 0.06, "isotope": "2H", "quadrupole_coupling_size_MHz": 0.189, "highest_NQR_line_MHz": 0.145}, "H9": {"Vzz_1e21_V_per_m2": 2.64, "asymmetry": 0.07, "isotope": "2H", "quadrupole_coupling_size_MHz": 0.183, "highest_NQR_line_MHz": 0.14}, "H10": {"Vzz_1e21_V_per_m2": 2.76, "asymmetry": 0.09, "isotope": "2H", "quadrupole_coupling_size_MHz": 0.191, "highest_NQR_line_MHz": 0.147}, "H11": {"Vzz_1e21_V_per_m2": 2.7, "asymmetry": 0.02, "isotope": "2H", "quadrupole_coupling_size_MHz": 0.186, "highest_NQR_line_MHz": 0.141}, "H12": {"Vzz_1e21_V_per_m2": 2.83, "asymmetry": 0.03, "isotope": "2H", "quadrupole_coupling_size_MHz": 0.196, "highest_NQR_line_MHz": 0.148}, "H13": {"Vzz_1e21_V_per_m2": 2.87, "asymmetry": 0.03, "isotope": "2H", "quadrupole_coupling_size_MHz": 0.198, "highest_NQR_line_MHz": 0.15}, "H14": {"Vzz_1e21_V_per_m2": 2.78, "asymmetry": 0.09, "isotope": "2H", "quadrupole_coupling_size_MHz": 0.192, "highest_NQR_line_MHz": 0.148}, "H15": {"Vzz_1e21_V_per_m2": 2.82, "asymmetry": 0.03, "isotope": "2H", "quadrupole_coupling_size_MHz": 0.195, "highest_NQR_line_MHz": 0.148}, "N1": {"Vzz_1e21_V_per_m2": -10.9, "asymmetry": 0.27, "Vzz_axis": "at 65° to its shortest bond (to N)", "isotope": "14N", "quadrupole_coupling_size_MHz": 5.39, "highest_NQR_line_MHz": 4.4}, "N2": {"Vzz_1e21_V_per_m2": -6.02, "asymmetry": 0.14, "Vzz_axis": "at 90° to its shortest bond (to C)", "isotope": "14N", "quadrupole_coupling_size_MHz": 2.98, "highest_NQR_line_MHz": 2.33}, "N3": {"Vzz_1e21_V_per_m2": -8.06, "asymmetry": 0.33, "Vzz_axis": "at 59° to its shortest bond (to N)", "isotope": "14N", "quadrupole_coupling_size_MHz": 3.98, "highest_NQR_line_MHz": 3.32}, "N4": {"Vzz_1e21_V_per_m2": -8.49, "asymmetry": 0.48, "Vzz_axis": "at 46° to its shortest bond (to C)", "isotope": "14N", "quadrupole_coupling_size_MHz": 4.19, "highest_NQR_line_MHz": 3.65}, "N5": {"Vzz_1e21_V_per_m2": -9.21, "asymmetry": 0.4, "Vzz_axis": "at 46° to its shortest bond (to C)", "isotope": "14N", "quadrupole_coupling_size_MHz": 4.55, "highest_NQR_line_MHz": 3.87}, "S": {"Vzz_1e21_V_per_m2": 14.1, "asymmetry": 0.76, "isotope": "33S", "quadrupole_coupling_size_MHz": 23.7, "highest_NQR_line_MHz": 12.9}}}, "structure": {"cell": {"a": 7.944, "b": 7.956, "c": 10.366, "alpha": 93.88, "beta": 94.86, "gamma": 94.54}, "sites": [["C", "2i", -0.0031, 0.2395, 0.0097], ["C", "2i", 0.0368, 0.5681, 0.2958], ["C", "2i", 0.0575, 0.6304, 0.1762], ["C", "2i", 0.0651, 0.2788, 0.8894], ["C", "2i", 0.1085, 0.3942, 0.6459], ["C", "2i", 0.1651, 0.6995, 0.992], ["C", "2i", 0.2098, 0.2422, 0.8289], ["C", "2i", 0.2289, 0.2993, 0.7064], ["C", "2i", 0.2541, 0.0344, 0.2198], ["C", "2i", 0.2894, 0.7205, 0.8956], ["C", "2i", 0.2863, 0.8312, 0.5488], ["C", "2i", 0.2914, 0.9051, 0.4206], ["C", "2i", 0.3475, 0.5413, 0.1385], ["C", "2i", 0.4192, 0.7054, 0.5687], ["H", "2i", 0.1302, 0.4939, 0.342], ["H", "2i", 0.1286, 0.4392, 0.5516], ["H", "2i", 0.1588, 0.7705, 0.5552], ["H", "2i", 0.2332, 0.7847, 0.8153], ["H", "2i", 0.3033, 0.168, 0.8747], ["H", "2i", 0.3259, 0.5979, 0.8587], ["H", "2i", 0.3052, 0.9341, 0.6257], ["H", "2i", 0.3399, 0.2689, 0.6582], ["H", "2i", 0.3332, 0.4066, 0.107], ["H", "2i", 0.3749, 0.5584, 0.2435], ["H", "2i", 0.4037, 0.7974, 0.9382], ["H", "2i", 0.3995, 0.6013, 0.4932], ["H", "2i", 0.4121, 0.6527, 0.6625], ["H", "2i", 0.4532, 0.6039, 0.0951], ["H", "2i", 0.4534, 0.2346, 0.4358], ["N", "2i", 0.057, 0.1633, 0.1135], ["N", "2i", 0.1947, 0.6206, 0.1015], ["N", "2i", 0.2061, 0.1114, 0.1104], ["N", "2i", 0.3918, 0.954, 0.2304], ["N", "2i", 0.4108, 0.8792, 0.344], ["S", "2i", 0.1378, 0.0268, 0.3569]], "relaxed_in": "r²SCAN+rVV10", "starting_structure": "a measured one from the Crystallography Open Database"}, "ground_state": {"method": "r²SCAN+rVV10", "program": "dft", "energy_above_hull_meV_per_atom": 232, "magnetic_order": "none"}, "notes_on_the_results": {"notes": ["By Löwdin's projections, N1's p orbital along the axis of Vzz holds 1.57 electrons, and the two across it 1.07 each on average; N4's p orbital along the axis of Vzz holds 1.54 electrons, and the two across it 1.11 each on average; N5's p orbital along the axis of Vzz holds 1.54 electrons, and the two across it 1.11 each on average. These counts move charge from anions to cations, so they compare only between sites with like neighbours, and to about 0.03 electron. In our tests such counts followed large changes of a gradient, but not always those of about 10%.", "Where the asymmetry is near 1, Vzz's sign and axis say little.", "The remaining notes are on the crystal's structure and ground state.", "Its volume ends 8% smaller than in the measured structure from which it began. The calculation leaves out thermal and zero-point expansion.", "In our tests on crystals of molecules, so narrow a gap in r²SCAN+rVV10 was typically 25 to 40% narrower than HSE06's, which may itself be too narrow."]}, "run_times": {"this_property": ["r²SCAN+rVV10 single point with electric field gradients (70 atoms, 60 k-points): 23 s on 16 vCPUs (AMD EPYC).", "r²SCAN+rVV10 single point (70 atoms, 60 k-points): 55 s on 16 vCPUs (AMD EPYC).", "Together these used 21 vCPU-minutes."]}}